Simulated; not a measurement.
{"formula": "Fe2AlGe", "space_group": "Pm-3m", "property": "electric field gradients and quadrupole couplings", "method": {"name": "r²SCAN", "program": "dft", "known_error": "In our tests on 74 crystals, none a known magnet or with a U, 83 quadrupole couplings lay typically 10% from the measured ones, but small ones can be far off, and in four salts with nearly degenerate d orbitals Fe's Mössbauer splittings were mostly 1.6 to 3 times too large."}, "notes": ["The gradients are for atoms at rest. Vzz is the tensor's principal value of largest size. A coupling is the size of eQVzz/h, for the isotope's tabulated quadrupole moment Q (Stone, IAEA, INDC(NDS)-0833, 2021). A site's number counts its element's sites in the structure's order.", "The remaining notes are on the crystal's structure and ground state.", "r²SCAN puts the magnetic metals Cr, Fe and Co too low in energy beside many of their compounds, so one that has been made can seem unstable, most of all where that element is among its competing phases.", "r²SCAN can give a metal moments that are too large, or that the real one lacks, and can choose the wrong order."], "caution": "Some of these results are doubtful; see the notes after them.", "values": {"sites": {"Fe": {"Vzz_1e21_V_per_m2": -1.52, "asymmetry": 0.01}, "Al1": {"Vzz_1e21_V_per_m2": 0.0}, "Al2": {"Vzz_1e21_V_per_m2": -0.78, "asymmetry": 0.55, "Vzz_axis": "at 59° to its shortest bond (to Fe)", "isotope": "27Al", "quadrupole_coupling_size_MHz": 2.76, "highest_NQR_line_MHz": 0.787}, "Ge1": {"Vzz_1e21_V_per_m2": 0.41, "asymmetry": 0.0, "isotope": "73Ge", "quadrupole_coupling_size_MHz": 1.96, "highest_NQR_line_MHz": 0.327}, "Ge2": {"Vzz_1e21_V_per_m2": 2.15, "asymmetry": 0.65, "isotope": "73Ge", "quadrupole_coupling_size_MHz": 10.2, "highest_NQR_line_MHz": 1.64}}}, "structure": {"cell": {"a": 5.768}, "sites": [["Fe", "8g", 0.256, 0.256, 0.256], ["Al", "1a", 0, 0, 0], ["Al", "3d", 0.5, 0, 0], ["Ge", "1b", 0.5, 0.5, 0.5], ["Ge", "3c", 0, 0.5, 0.5]], "relaxed_in": "r²SCAN", "starting_structure": "a calculated one from the Open Quantum Materials Database"}, "ground_state": {"method": "r²SCAN", "program": "dft", "energy_above_hull_meV_per_atom": 195, "magnetic_order": "ferrimagnetic", "kind_of_order_is_decided_in_this_method": false}, "notes_on_the_results": {"notes": ["By Löwdin's projections, Al2's p orbital along the axis of Vzz holds 0.83 electrons, and the two across it 0.78 each on average. These counts move charge from anions to cations, so they compare only between sites with like neighbours, and to about 0.03 electron. In our tests an imbalance of under 0.2 electron followed the gradient poorly.", "At Fe, Ge1 and Ge2, a coarser mesh of k-points may change the gradient by up to a quarter, or by 0.04 × 10²¹ V/m² where it is small.", "The gradients are those of the magnetic state, whose order, uneven filling of the orbitals or slight distortion can give a site a gradient or an asymmetry that the structure's symmetry forbids. Where it makes a site's atoms differ, the largest is given. Vzz runs from −1.52 to +0.40 at Fe. An NQR line leaves out the hyperfine field of that order, which would split it.", "The remaining notes are on the crystal's structure and ground state.", "The magnetic order is undecided, since the lowest states are too close to rank with confidence.", "In its magnetic order, a distortion strains the crystal by up to 0.2% and shifts atoms by up to 0.08 Å, which is averaged out in the structure that is given."]}, "run_times": {"this_property": ["r²SCAN single point with electric field gradients, 2 runs (16 atoms, spin-polarised): 85 s (500 k-points) and 2.5 min (1,024 k-points) on 16 vCPUs (AMD EPYC).", "r²SCAN single point (16 atoms, 500 k-points, spin-polarised): 96 s on 16 vCPUs (AMD EPYC).", "Together these used 87 vCPU-minutes."]}}